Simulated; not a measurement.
{"formula": "Rb5RuO4", "space_group": "P4/nmm", "property": "Mössbauer parameters", "of": {"nucleus": "99Ru"}, "method": {"name": "r²SCAN+rVV10", "program": "dft", "known_error": "These runs use the DFT code's usual PAW data, as the ground state did."}, "notes": ["The parameters are for atoms at rest. Velocities are for the γ ray of 89.4 keV. The coupling is eQVzz, for the excited level's tabulated quadrupole moment Q of +231 mb (Stone, IAEA, INDC(NDS)-0833, 2021).", "The hyperfine field rests on the calculated magnetic order, leaves out its orbital and dipolar parts, which can be as large, and isn't given as a value. In our tests on two oxides, with parallel spins, it was 0.9 and 2.9 times the measured one.", "The isomer shift is against Ru metal, from the density at the nucleus by a straight line that is fitted to the measured shifts of 11 sites. Four of those are complex ions, which we calculated in salts of our own choice. We haven't compared this nucleus's calculated couplings with measured ones.", "The gradients are those of the magnetic state, whose order, uneven filling of the orbitals or slight distortion can give a site a gradient or an asymmetry that the structure's symmetry forbids.", "The gradient at Ru depends on how its open d shell is filled, which spin–orbit coupling, left out here, can change. In our tests on four salts of Fe with nearly degenerate d orbitals, the splittings were mostly 1.6 to 3 times too large.", "The remaining notes are on the crystal's structure and ground state.", "Without a U, r²SCAN+rVV10 can turn an insulating oxide or halide with moments into a metal.", "r²SCAN+rVV10 can give a metal moments that are too large, or that the real one lacks, and can choose the wrong order."], "caution": "The crystal's structure or ground state is in some doubt; see the notes after the results.", "structure": {"origin_choice": 2, "cell": {"a": 8.961, "c": 8.421}, "sites": [["Rb", "2c", 0.25, 0.25, 0.1125], ["Rb", "8j", 0.0189, 0.0189, 0.8022], ["Ru", "2a", 0.75, 0.25, 0], ["O", "8i", 0.25, 0.5383, 0.0127]], "relaxed_in": "r²SCAN+rVV10", "starting_structure": "a calculated one from the Alexandria database"}, "values": {"sites": {"Ru": {"isomer_shift_mm_per_s": 0.3, "quadrupole_coupling_mm_per_s": 0.36, "Vzz_1e21_V_per_m2": 4.64, "asymmetry": 0, "Vzz_axis": "along c", "contact_hyperfine_field_T": null}}}, "ground_state": {"method": "r²SCAN+rVV10", "program": "dft", "energy_above_hull_meV_per_atom": 54, "magnetic_order": "antiferromagnetic", "kind_of_order_is_decided_in_this_method": false}, "notes_on_the_results": {"notes": ["At Ru the calculation gives a contact hyperfine field of size 30.0 T.", "The remaining notes are on the crystal's structure and ground state.", "The magnetic order is undecided, since the lowest states are too close to rank with confidence.", "The ground state leaves out spin–orbit coupling, which is strong on Ru, and can change or remove the moments, and with them the order and any gap."]}, "run_times": {"this_property": ["r²SCAN+rVV10 single point with electric field gradients (40 atoms, 72 k-points, spin-polarised): 63 s on 16 vCPUs (Intel Xeon).", "r²SCAN+rVV10 single point with electric field gradients on a coarser k-mesh as a check (40 atoms, 64 k-points, spin-polarised): 79 s on 16 vCPUs (Intel Xeon).", "Together these used 38 vCPU-minutes."]}}